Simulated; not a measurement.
{"formula": "NpI2Br", "space_group": "C2/m", "property": "a calculation that gave no result", "of": {"calculation": "a vacancy", "settings": {"element": "I"}}, "method": {"name": "a vacancy, for the crystal as relaxed in r²SCAN+rVV10", "program": "dft"}, "notes": ["The remaining notes are on the crystal's structure and ground state.", "A partly filled 5f shell has several states in r²SCAN, and a calculation can end in one that is up to 0.1 eV per atom above the lowest, with another gap and another ranking of the magnetic orders.", "The ground state's moments on neptunium are the spins alone, without the orbital moments that spin–orbit coupling brings. The real moments on neptunium, and their order, may be quite different, or they may vanish.", "r²SCAN puts the filled 5f levels of neptunium too high and the empty ones too low, so the real gap may be much wider than r²SCAN's, as it was by 1.5 to 2 eV in our tests of three dioxides.", "With spin–orbit coupling a gap in r²SCAN+rVV10 is usually too narrow, so it needn't be nearer the real one than the gap without.", "r²SCAN+rVV10 can choose the wrong magnetic order, or give one to a crystal that really has none."], "caution": "The crystal's structure or ground state is in some doubt; see the notes after the results.", "structure": {"cell": {"a": 7.254, "b": 12.9, "c": 4.515, "beta": 127.38}, "sites": [["Np", "2a", 0, 0, 0], ["I", "4h", 0, 0.1664, 0.5], ["Br", "2d", 0, 0.5, 0.5]], "relaxed_in": "r²SCAN+rVV10", "starting_structure": "a calculated one from the Alexandria database"}, "ground_state": {"method": "r²SCAN+rVV10", "program": "dft", "energy_above_hull_meV_per_atom": 63, "magnetic_order": "ferromagnetic", "kind_of_order_is_decided_in_this_method": false}, "notes_on_the_results": {"notes": ["The calculation didn't finish.", "The remaining notes are on the crystal's structure and ground state.", "The crystal's relaxation began in space group P-1 with 4 atoms in the primitive cell, and ended within 0.03 Å of the higher symmetry of space group C2/m.", "The magnetic order is undecided, since the lowest states are too close to rank with confidence.", "The gap depends on the order: in r²SCAN+rVV10 and on the same k-points, another state, with opposed spins and no net moment, has a gap that is 0.11 eV wider."]}, "run_times": {"this_calculation": ["The learned potential PET-OMat, relaxations of a supercell with a vacancy (59 atoms, 1 defect position): 44 s on 16 vCPUs (AMD EPYC).", "r²SCAN+rVV10 relaxation in a fixed cell, with its SCF unconverged (59 atoms, 4 k-points, spin-polarised): 70 min on 16 vCPUs (Intel Xeon).", "r²SCAN+rVV10 relaxation in a fixed cell, unfinished (59 atoms, 4 k-points, spin-polarised): 5.0 h on 32 vCPUs (Intel Xeon).", "r²SCAN+rVV10 single point, 2 runs (4 atoms, spin-polarised): 7.5 min (60 k-points) and 10 min (120 k-points) on 4 vCPUs (Intel Xeon).", "Together these used 180 vCPU-hours."]}}